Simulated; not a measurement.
{"formula": "Nb3VMo8", "space_group": "Immm", "property": "electric field gradients and quadrupole couplings", "method": {"name": "r²SCAN", "program": "dft", "known_error": "In our tests on 74 crystals, 83 quadrupole couplings of various elements lay typically 10% from the measured ones, and within 25% four times in five, though small ones can be far off."}, "caution": "Some of these results are doubtful; see the notes after them.", "structure": {"cell": {"a": 4.477, "b": 8.964, "c": 9.548}, "sites": [["Nb", "2a", 0, 0, 0], ["Nb", "4h", 0, 0.2473, 0.5], ["V", "2d", 0.5, 0, 0.5], ["Mo", "4i", 0, 0, 0.3326], ["Mo", "4j", 0.5, 0, 0.1721], ["Mo", "8l", 0, 0.2526, 0.1691]], "relaxed_in": "r²SCAN", "starting_structure": "a calculated one from the Alexandria database"}, "values": {"sites": null}, "ground_state": {"method": "r²SCAN", "program": "dft", "energy_above_hull_meV_per_atom": 11, "magnetic_order": "none"}, "notes_on_the_results": {"notes": ["The gradients are for atoms at rest. Vzz is the tensor's principal value of largest size, in 10²¹ V/m², and η its asymmetry. C_Q is the size of eQVzz/h, for ⁹³Nb, which has spin 9/2 and Q = −320 mb (Stone, IAEA, INDC(NDS)-0833, 2021). A site's number counts its element's sites in the structure's order. None is given as a value, since a gradient at Nb didn't settle.", "At Nb1, Vzz = +0.75 along c and η = 0.52, so ⁹³Nb has C_Q = 5.82 MHz and its highest NQR line at 0.948 MHz. A coarser mesh of k-points changes it by 23%.", "The gradient at Nb2 didn't settle, since its Vzz of about +0.20 changes by 0.26 on a coarser mesh of k-points.", "By Löwdin's projections, Nb1's d orbitals hold 4.27 electrons, and dxy + dx²−y² − (dxz + dyz)/2 − dz² is +0.03, with z along the axis of Vzz. These counts move charge from anions to cations, so they compare only between sites with like neighbours, and to about 0.03 electron. A positive imbalance makes Vzz more positive, but uneven p orbitals, which aren't counted, often outweigh it.", "Vzz at other sites: V +0.42, Mo1 +0.67, Mo2 +0.17 (with η = 0.98, so of unsure sign), Mo3 −0.87. Vzz at V and Mo is unsure, since it changes much with the k-points.", "At another element's site that isn't called unsure, a coarser mesh of k-points may change the gradient by up to a quarter, or by 0.04 × 10²¹ V/m² where it is small."]}, "run_times": {"this_property": ["r²SCAN single point with electric field gradients, 2 runs (12 atoms): 10 s (540 k-points) and 18 s (1,029 k-points) on 16 vCPUs (AMD EPYC).", "r²SCAN single point (12 atoms, 540 k-points): 14 s on 16 vCPUs (AMD EPYC).", "Together these used 11 vCPU-minutes."]}}